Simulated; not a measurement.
{"material": "amorphous SiO₂/largely crystalline HfO₂ with an oxide layer of 75% Sr and 25% Te", "family": "dipole layers between amorphous silica and largely crystalline hafnia", "design": {"dopant": "Te", "codopant": "Sr", "share": 75}, "added_cations_1e14_per_cm2": {"Sr": 5.44, "Te": 1.81}, "method": "Learned potentials made this structure. NEP89 quenched the two films, and PET-MAD relaxed them, and then, with every mass set to 25 u, melted the middle of the stack at 5000 K, held it at 3200 K for 4.5 ps, cooled it to 1400 K in 9 ps and then to 100 K, and relaxed it. r²SCAN at 500 eV (PAW, Γ point, dipole correction) then relaxed it for up to 12 steps, towards 0.12 eV/Å. Atoms tagged 0 stayed where the potentials put them, and those tagged 2 moved as one body. The undoped stacks' and crystalline oxides' values were calculated beforehand in the DFT code, with the same PAW files. A threshold shift is the vacuum step of a blank, which is the same stack with a layer of HfO₂, less this stack's.", "check_against_measurements": "This method missed its check: for six elements, differences between mean shifts were 0.32 V off, where 0.25 was allowed and predicting no change gives 0.44. That supports a large change's direction, and not its size. The other quantities are unchecked. Measured with Sr alone, in other stacks: the most negative of five caps of unknown dose (Kirsch et al., Applied Physics Letters, 2008), whose shifts were 0.25 to 0.6 V in size (Sivasubramani et al., VLSI Symposium 2007). No measured shift was compared for Te.", "limits": "There is no silicon channel, gate metal or fixed charge, and the layer was put at the interface by hand. The potentials have no explicit long-range electrostatics. PET-MAD's energies favour large dipoles more than r²SCAN's do, so it probably exaggerates differences between layers. The slab's free faces can set its gap. The melt's height is fixed by an assumed volume for each oxide, which the added thickness mostly repeats.", "note": "This is one small glass. Its step scatters from glass to glass by 0.6 to 1.2 V, depending on the layer, so only the mean of many is a prediction. A state's shares are as the DFT code divides it among the atoms, and another division would give other shares.", "zero_of_the_shifts": "The blank only adds HfO₂ to HfO₂, which should shift nothing, yet its vacuum step lies 0.26 ± 0.05 V from that of the stack with no layer, for an unknown cause. So the zero of these shifts is unsure by about that much, and those from the blank were mostly more negative than the measured ones.", "threshold_shift_of_all_cells_V": {"mean": -1.175, "standard_error": 0.09, "cells": 128, "mean_from_the_stack_with_no_layer": -0.911}, "r2SCAN": {"vacuum_step_hafnia_less_silica_eV": -1.472, "slab_gap_eV": 2.76, "highest_filled_state_shares": {"Si": 0.05, "O": 0.94, "Hf": 0.0, "Te": 0.0, "Sr": 0.01}, "lowest_empty_state_shares": {"Si": 0.01, "O": 0.42, "Hf": 0.06, "Te": 0.5, "Sr": 0.01}, "threshold_shift_V": -0.133, "largest_force_left_eV_per_angstrom": 0.108, "dopants": {"Sr": {"effective_coordination_number": 5.2, "oxygen_bond_angstrom": 2.523, "share_of_its_oxygens_on_Si": 0.32, "share_of_its_oxygens_on_Hf": 0.75}, "Te": {"effective_coordination_number": 3.44, "oxygen_bond_angstrom": 1.923, "share_of_its_oxygens_on_Si": 0.14, "share_of_its_oxygens_on_Hf": 0.86}}, "Si_O_Si_bridges": 43, "oxygens_on_one_Si": 10, "O_O_bonds": 0}, "structure_from_the_learned_potentials": {"cell_angstrom": [10.5, 10.5, 30.0], "elements": "Si Si O O Si O O Si O Si Si Si O O O O Si Si O O O O Si O O O O O Si O Si O O O O O Si O Si O Si O O O O O O O O O Si O Si Si Si Si O Si O O O O O Si Si O O O O O O Si O Hf O Hf O O O O O O O O O Hf O Hf Hf O O O O O O Hf Hf O Hf Hf O O O O O O Hf Hf O Hf Hf Hf O O Hf O Hf O O Hf O Hf O O Hf Hf O Hf O O O O O O Hf O O O O Hf O Hf O O Te O O O O O O Sr Sr O Sr O Te Sr O Sr Sr O", "tags": "011000010001101000101101010110100101011010111000000101110001111011010101222121111121211212211212111121122221112122212222222212112221112211221111111111111111111111", "positions_angstrom": [[4.136, 7.156, 6.609], [6.16, 8.499, 11.319], [7.463, 1.948, 10.902], [8.192, 3.64, 8.927], [0.783, 10.255, 6.261], [3.46, 0.611, 9.293], [5.888, 6.121, 8.828], [1.847, 5.764, 11.464], [10.328, 5.417, 8.206], [1.398, 2.364, 6.754], [1.23, 7.497, 6.18], [8.288, 5.072, 17.844], [6.311, 10.081, 10.989], [1.045, 3.868, 6.33], [2.949, 2.761, 10.56], [9.166, 0.664, 9.126], [3.33, 0.616, 7.686], [4.938, 7.411, 9.224], [3.177, 0.556, 12.033], [4.761, 0.127, 7.146], [3.755, 2.461, 13.999], [9.511, 6.549, 12.097], [5.347, 4.935, 7.805], [4.204, 10.381, 14.43], [4.253, 4.158, 8.715], [7.26, 6.26, 17.529], [7.31, 9.97, 7.362], [9.593, 7.675, 9.654], [7.979, 9.296, 13.339], [4.71, 5.647, 6.49], [8.435, 3.133, 10.432], [0.608, 2.029, 8.135], [0.932, 1.259, 5.626], [1.151, 0.719, 10.384], [3.703, 7.352, 8.168], [3.26, 5.217, 11.013], [5.804, 9.42, 7.43], [5.422, 3.855, 11.132], [8.91, 7.685, 11.122], [8.168, 1.87, 6.98], [0.017, 1.477, 9.537], [9.794, 10.191, 6.857], [4.18, 5.802, 18.397], [8.241, 8.875, 14.832], [0.731, 4.676, 11.923], [0.265, 6.257, 5.737], [1.03, 7.616, 7.809], [5.348, 8.243, 6.362], [2.071, 10.156, 7.279], [5.714, 8.797, 8.934], [7.937, 3.423, 7.354], [9.979, 2.643, 10.497], [8.584, 0.428, 7.604], [2.709, 1.17, 10.615], [4.076, 3.943, 10.347], [9.676, 4.961, 12.35], [6.418, 3.913, 7.177], [10.377, 4.962, 6.644], [2.784, 7.264, 5.752], [2.165, 6.769, 12.769], [7.779, 0.388, 13.077], [8.432, 4.323, 11.524], [4.754, 1.615, 18.807], [0.256, 6.779, 8.974], [4.093, 1.057, 13.321], [4.8, 7.7, 10.855], [2.973, 2.084, 7.056], [7.351, 7.56, 10.755], [0.846, 8.879, 5.41], [9.046, 8.956, 12.129], [8.918, 4.305, 6.399], [6.797, 0.861, 11.858], [3.488, 0.344, 24.526], [10.108, 7.342, 23.063], [5.974, 2.093, 22.763], [0.491, 7.128, 19.342], [5.972, 5.592, 22.77], [2.208, 7.481, 20.326], [2.281, 0.008, 19.896], [4.674, 0.239, 20.962], [4.312, 3.837, 20.779], [5.635, 5.776, 15.246], [0.723, 9.09, 22.77], [9.645, 7.438, 20.905], [0.721, 5.593, 22.776], [2.368, 5.49, 17.17], [3.703, 4.14, 16.54], [2.195, 2.093, 24.155], [5.561, 4.807, 16.862], [8.737, 3.841, 24.531], [8.698, 2.098, 22.567], [7.412, 8.628, 19.281], [10.088, 0.414, 20.819], [3.451, 2.099, 22.571], [0.939, 4.062, 17.23], [10.108, 3.842, 23.06], [3.524, 1.876, 20.301], [9.474, 5.573, 18.852], [0.305, 3.751, 19.246], [0.519, 0.555, 18.926], [5.973, 9.091, 22.767], [9.504, 4.567, 13.878], [7.378, 0.346, 20.494], [3.449, 9.09, 22.574], [3.486, 3.842, 24.529], [8.695, 5.591, 22.574], [2.194, 5.591, 24.159], [3.511, 9.027, 20.402], [4.8, 7.218, 20.923], [8.812, 9.375, 20.514], [2.194, 9.091, 24.158], [10.479, 3.766, 15.416], [8.737, 0.345, 24.521], [8.735, 7.342, 24.533], [7.443, 9.09, 24.155], [1.614, 0.514, 17.105], [10.111, 0.342, 23.054], [6.296, 3.841, 24.58], [3.446, 5.591, 22.573], [7.445, 2.093, 24.151], [3.486, 7.341, 24.528], [4.861, 0.343, 23.056], [6.298, 0.344, 24.58], [1.046, 3.84, 24.586], [3.554, 5.705, 20.314], [7.443, 5.591, 24.158], [4.592, 9.074, 18.777], [7.964, 2.149, 17.006], [1.048, 0.343, 24.581], [1.045, 7.344, 24.59], [6.295, 7.343, 24.583], [1.75, 5.273, 19.337], [9.552, 2.265, 18.598], [1.715, 2.363, 19.49], [4.857, 3.842, 23.055], [8.697, 9.088, 22.572], [6.965, 0.484, 17.451], [0.951, 7.037, 17.407], [0.723, 2.094, 22.767], [4.858, 7.34, 23.057], [10.306, 9.051, 19.014], [6.015, 10.411, 19.106], [3.027, 7.183, 15.533], [1.358, 5.335, 15.103], [1.472, 7.119, 14.522], [8.867, 4.265, 16.578], [9.972, 3.836, 20.978], [6.498, 8.516, 12.948], [7.302, 3.941, 18.529], [9.255, 1.984, 15.435], [1.28, 6.57, 10.197], [5.192, 8.221, 15.024], [7.838, 2.6, 20.526], [1.222, 2.194, 15.134], [8.551, 8.52, 17.111], [9.638, 0.226, 17.169], [0.297, 0.583, 15.654], [7.3, 6.43, 20.432], [5.549, 1.474, 12.635], [3.744, 1.724, 16.306], [5.625, 3.917, 13.457], [6.344, 3.038, 16.193]]}, "structure_after_r2SCAN": {"cell_angstrom": [10.5, 10.5, 30.0], "elements": "Si Si O O Si O O Si O Si Si Si O O O O Si Si O O O O Si O O O O O Si O Si O O O O O Si O Si O Si O O O O O O O O O Si O Si Si Si Si O Si O O O O O Si Si O O O O O O Si O Hf O Hf O O O O O O O O O Hf O Hf Hf O O O O O O Hf Hf O Hf Hf O O O O O O Hf Hf O Hf Hf Hf O O Hf O Hf O O Hf O Hf O O Hf Hf O Hf O O O O O O Hf O O O O Hf O Hf O O Te O O O O O O Sr Sr O Sr O Te Sr O Sr Sr O", "tags": "011000010001101000101101010110100101011010111000000101110001111011010101222121111121211212211212111121122221112122212222222212112221112211221111111111111111111111", "positions_angstrom": [[4.136, 7.156, 6.609], [6.141, 8.575, 11.313], [7.454, 2.019, 11.01], [8.192, 3.64, 8.927], [0.783, 10.255, 6.261], [3.46, 0.611, 9.293], [5.888, 6.121, 8.828], [1.798, 5.763, 11.508], [10.328, 5.417, 8.206], [1.398, 2.364, 6.754], [1.23, 7.497, 6.18], [7.696, 5.426, 17.744], [6.232, 10.175, 11.039], [1.045, 3.868, 6.33], [2.849, 2.778, 10.484], [9.166, 0.664, 9.126], [3.33, 0.616, 7.686], [4.938, 7.411, 9.224], [3.195, 0.58, 11.978], [4.761, 0.127, 7.146], [3.497, 2.574, 13.878], [9.508, 6.676, 12.086], [5.347, 4.935, 7.805], [3.962, 10.529, 14.47], [4.253, 4.158, 8.715], [6.673, 6.611, 17.389], [7.31, 9.97, 7.362], [9.595, 7.706, 9.619], [7.986, 9.338, 13.316], [4.71, 5.647, 6.49], [8.429, 3.158, 10.432], [0.608, 2.029, 8.135], [0.932, 1.259, 5.626], [1.128, 0.702, 10.375], [3.703, 7.352, 8.168], [3.216, 5.187, 11.085], [5.804, 9.42, 7.43], [5.352, 3.775, 11.123], [8.9, 7.783, 11.074], [8.168, 1.87, 6.98], [0.005, 1.487, 9.539], [9.794, 10.191, 6.857], [3.576, 6.109, 18.404], [8.394, 8.904, 14.767], [0.647, 4.734, 12.028], [0.265, 6.257, 5.737], [1.03, 7.616, 7.809], [5.348, 8.243, 6.362], [2.071, 10.156, 7.279], [5.714, 8.797, 8.934], [7.937, 3.423, 7.354], [9.965, 2.642, 10.514], [8.584, 0.428, 7.604], [2.677, 1.182, 10.581], [4.013, 3.93, 10.338], [9.569, 5.073, 12.302], [6.418, 3.913, 7.177], [10.377, 4.962, 6.644], [2.784, 7.264, 5.752], [2.108, 6.804, 12.789], [7.733, 0.43, 13.127], [8.426, 4.485, 11.337], [4.131, 1.971, 18.776], [0.256, 6.779, 8.974], [3.968, 1.157, 13.32], [4.801, 7.722, 10.859], [2.973, 2.084, 7.056], [7.337, 7.651, 10.731], [0.846, 8.879, 5.41], [9.02, 9.074, 12.053], [8.918, 4.305, 6.399], [6.729, 0.944, 11.943], [2.799, 0.701, 24.5], [9.419, 7.699, 23.036], [5.285, 2.45, 22.736], [-0.116, 7.471, 19.351], [5.283, 5.949, 22.743], [1.579, 7.839, 20.339], [1.648, 0.359, 19.881], [4.032, 0.593, 20.931], [3.687, 4.18, 20.776], [5.144, 5.938, 15.135], [0.034, 9.447, 22.744], [8.978, 7.778, 20.876], [0.031, 5.95, 22.749], [1.819, 5.859, 17.176], [3.128, 4.465, 16.491], [1.506, 2.45, 24.128], [4.998, 5.053, 16.799], [8.047, 4.198, 24.504], [8.008, 2.455, 22.54], [6.781, 8.954, 19.239], [9.429, 0.766, 20.79], [2.761, 2.456, 22.544], [0.399, 4.428, 17.24], [9.418, 4.199, 23.033], [2.891, 2.225, 20.268], [8.861, 5.944, 18.766], [-0.322, 4.107, 19.229], [-0.096, 0.894, 18.925], [5.284, 9.448, 22.741], [9.129, 4.697, 13.776], [6.732, 0.694, 20.438], [2.759, 9.447, 22.547], [2.797, 4.199, 24.502], [8.005, 5.948, 22.548], [1.505, 5.948, 24.133], [2.884, 9.378, 20.376], [4.153, 7.578, 20.902], [8.162, 9.716, 20.484], [1.505, 9.448, 24.131], [9.99, 4.066, 15.432], [8.047, 0.702, 24.494], [8.046, 7.699, 24.506], [6.754, 9.448, 24.129], [1.029, 0.85, 17.121], [9.422, 0.7, 23.027], [5.606, 4.198, 24.554], [2.756, 5.948, 22.546], [6.756, 2.45, 24.124], [2.796, 7.698, 24.501], [4.172, 0.7, 23.03], [5.608, 0.701, 24.554], [0.356, 4.198, 24.56], [2.916, 6.047, 20.309], [6.754, 5.948, 24.131], [3.953, 9.424, 18.748], [7.447, 2.425, 16.972], [0.359, 0.7, 24.554], [0.356, 7.701, 24.564], [5.606, 7.7, 24.556], [1.117, 5.613, 19.394], [8.917, 2.621, 18.57], [1.059, 2.71, 19.513], [4.168, 4.199, 23.029], [8.008, 9.445, 22.546], [6.38, 0.806, 17.415], [0.449, 7.403, 17.458], [0.034, 2.451, 22.741], [4.169, 7.697, 23.03], [9.678, 9.393, 19.001], [5.386, 10.748, 19.046], [2.569, 7.454, 15.524], [0.783, 5.713, 15.099], [1.144, 7.381, 14.343], [8.311, 4.575, 16.52], [9.292, 4.203, 20.935], [6.492, 8.562, 12.951], [6.68, 4.33, 18.455], [8.754, 2.303, 15.411], [1.253, 6.532, 10.208], [4.774, 8.296, 14.82], [7.167, 2.961, 20.487], [0.733, 2.506, 15.152], [8.036, 8.832, 17.088], [9.042, 0.58, 17.135], [-0.236, 0.9, 15.643], [6.626, 6.758, 20.331], [5.5, 1.532, 12.782], [3.196, 2.017, 16.215], [5.37, 4.058, 13.461], [5.802, 3.304, 16.141]]}, "run_times": ["melt and quench of 2 cells with the learned potential PET-MAD, 64 runs (162 atoms): 2,706 to 5,179 s each on 4 vCPUs (AMD EPYC, Intel Xeon).", "r²SCAN relaxation, 128 runs (162 atoms): 121 to 1,333 s each on 16 vCPUs (AMD EPYC, Intel Xeon).", "HSE06 single point, 4 runs (162 atoms): 609 to 1,243 s each on 16 vCPUs (AMD EPYC, Intel Xeon)."]}